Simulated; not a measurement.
{"formula": "SrLa3Mn4O12", "space_group": "Im-3m", "property": "magnetic ground state among collinear orders", "method": {"name": "r²SCAN+U (U = 1.7 eV on Mn)", "program": "dft", "known_error": "On oxides and halides with a U in our tests, it told rightly whether a magnet has a net moment or is an antiferromagnet in 158 of 184, missed measured ordered moments by 0.3 μB on average, and gave an order to 10 of 11 that really have none. Its competing phases and elements may have used any of our builds. Put on one zero, their energies agreed within 0.13 meV per atom in nine of ten, but about one magnetic run in fifty ended in another state."}, "notes": ["The moments are spins alone, and a site's is that within a sphere whose radius is about 0.4 of its atom's shortest bond.", "The polarisation is averaged over about 0.1 eV."], "caution": "Some of these results are doubtful; see the notes after them.", "structure": {"cell": {"a": 7.768}, "sites": [["Sr", "2a", 0, 0, 0], ["La", "6b", 0, 0.5, 0.5], ["Mn", "8c", 0.25, 0.25, 0.25], ["O", "24h", 0, 0.2537, 0.2537]], "relaxed_in": "r²SCAN+U (U = 1.7 eV on Mn)", "starting_structure": "a calculated one from the Alexandria database"}, "values": {"magnetic_order": "ferromagnetic", "kind_of_order_is_decided_in_this_method": true, "net_moment_μB_per_formula_unit": 15.0, "magnetisation_T": 0.75, "site_moments_μB": {"Mn": 3.28}, "spin_polarisation_at_fermi_level_percent": 100, "whole_band_gap_of_the_insulating_spin_eV": 3.61, "list_of_orders": [{"order": "parallel spins", "energy_meV_per_magnetic_atom": 0}, {"order": "spins opposed in 1/6 of the Mn–Mn pairs at 3.88 Å and 1/3 at 5.49 Å", "energy_meV_per_magnetic_atom": 65}, {"order": "spins opposed in 1/3 of the Mn–Mn pairs at 3.88 Å and 2/3 at 5.49 Å", "energy_meV_per_magnetic_atom": 112}, {"order": "spins opposed in 1/3 of the Mn–Mn pairs at 3.88 Å and half at 5.49 Å", "energy_meV_per_magnetic_atom": 124}, {"order": "spins opposed in all of the Mn–Mn pairs at 3.88 Å and none at 5.49 Å", "energy_meV_per_magnetic_atom": 520}]}, "measured": ["Measured on La0.75Sr0.25MnO3 (alloy): saturation moment per atom 0.78 μB (single crystal, 4.2 K)."], "ground_state": {"method": "r²SCAN+U", "program": "dft", "energy_above_hull_meV_per_atom": 16}, "notes_on_the_results": {"notes": ["By their coarse meshes of k-points, the list's energies can be several meV off.", "The crystal lies 16 meV per atom above another structure of this formula, one from the Materials Project in space group R-3c.", "The pairs that O bridges at over 140° are Mn–O–Mn at 3.88 Å (178°).", "This is the lowest state found from six collinear starts. The list's distances and energies, per Mn, are from rougher runs with fewer k-points, on the structure relaxed from parallel spins. With the two compared states relaxed and with the full k-points, the best other state of short period (spins opposed in 1/3 of the pairs at 3.88 Å and 2/3 at 5.49 Å) lies 78 meV per Mn higher. An order that turns over less often, as with two layers up and two down, or unevenly, as with one spin in four, lies closer to parallel spins, at +65 meV per Mn in the rougher runs, but isn't counted as the best other state. The list leaves out further states, from +315 up.", "The best other state, which lay at +112 meV per Mn in the rougher runs, has relaxed into a structure that differs from the ground state's by a strain of up to 2.1% and shifts of up to 0.22 Å. A start with parallel spins that is relaxed from there reaches no clearly lower form.", "The Mn ions lie on a symmetry axis and, by a rough count from the net moment, may have their d level partly filled, and no run started from a Jahn–Teller distortion that alternates from ion to ion. So r²SCAN+U could have missed a gap that needs such a distortion, or an order of the orbitals or charges.", "The electrons with a U may settle in several states, and this is the lowest that a search found in this cell.", "It is a half-metal, with its gap in the minority spin.", "The crystal comes out as a metal with its U, which suits insulators: a U favours moments, and an order of charges or orbitals that would open a gap can be missed."]}}